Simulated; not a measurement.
{"formula": "CrS2IO8", "space_group": "C2/m", "property": "band gap", "method": {"name": "HSE06, without phonons or spin–orbit coupling, but for the values that name the coupling", "program": "dft", "known_error": "In our tests on 44 magnetic insulators of 3d metals, HSE06 missed the measured gap, mostly an edge of absorption, by 0.7 eV on average, and was usually too wide."}, "notes": ["Whether the gap is direct is judged in the zone of the magnetic cell, which is twice as large as the crystal's primitive cell and folds its bands.", "Excitations within a partly filled d shell can absorb light far below this gap.", "That is with the moments along c, and is only an estimate, since a magnet's band edges may be other states in the two methods.", "The remaining notes are on the crystal's structure and ground state.", "r²SCAN+U can choose the wrong magnetic order, or give one to a crystal that really has none."], "values": {"band_gap_eV": 2.96, "gap_type": "direct", "least_direct_gap_eV": 2.96, "band_gap_with_spin_orbit_eV": 2.8, "sizes_of_the_largest_moments_within_atomic_spheres_μB": {"Cr": 2.45}}, "structure": {"cell": {"a": 8.548, "b": 5.152, "c": 8.863, "beta": 101.97}, "sites": [["Cr", "2a", 0, 0, 0], ["S", "4i", 0.3133, 0, 0.8195], ["I", "2c", 0, 0, 0.5], ["O", "4i", 0.2002, 0, 0.9231], ["O", "4i", 0.2381, 0, 0.6539], ["O", "8j", 0.0843, 0.267, 0.1537]], "relaxed_in": "r²SCAN+U (U = 1 eV on Cr)", "starting_structure": "a calculated one from the Alexandria database"}, "ground_state": {"method": "r²SCAN+U", "program": "dft", "energy_above_hull_meV_per_atom": 48, "band_gap_eV": 1.91, "band_gap_with_spin_orbit_eV": 1.76, "magnetic_order": "antiferromagnetic"}, "notes_on_the_results": {"notes": ["The gap with spin–orbit coupling is HSE06's, less the 0.16 eV that the coupling takes from the gap in r²SCAN+U on this structure."]}, "run_times": {"this_property": ["HSE06 single point with band energies (24 atoms, 20 k-points, bands at 7 k-points, spin-polarised): 57 s on 16 vCPUs (Intel Xeon)."]}}